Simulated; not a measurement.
{"formula": "KBPO4F", "space_group": "Cc", "property": "lattice thermal conductivity", "of": {"temperature_K": 600}, "method": {"name": "the phonons' Boltzmann equation with three-phonon, four-phonon and isotope scattering, and wave-like tunnelling between branches, on forces from r²SCAN", "program": "Our DFT code, phono3py 4.13 and FourPhonon 1.3, with our own scripts for the force constants", "known_error": "In our test of r²SCAN near 300 K on 7 crystals with such strongly damped phonons, it was typically a factor of 1.4 from the measured value, and mostly too low."}, "notes": ["The crystal is taken as perfectly ordered, and any mixing of its elements on one kind of site, as in a solid solution, would usually lower the conductivity, and greatly if their masses differ widely.", "The conductivity is a mean over directions, for the perfect lattice as it is at 0 K, whether or not that survives to this temperature.", "The force constants were fitted to the forces in 142 randomly displaced supercells, with Born charges found by perturbation theory in our DFT code with r²SCAN.", "The strongest bonds set the cubic forces' share, which says little of a loosely held atom.", "The carriers' medians are weighted by the heat that each mode carries, and that of the free path needn't be the product of the other two. These medians follow whichever modes still carry the heat, so more scattering can raise them.", "The carriers' speed along a direction is only its part that way, and the figures that name no direction are of the mean.", "Branches are counted from the lowest at each wavevector.", "The phonons' mesh has 462 wavevectors, and a listed mode's share of the heat is that of all its equivalent wavevectors together. The modes nearest Γ also stand for the longer waves that the mesh misses, so their shares, and those of the lowest frequencies, depend on the mesh. The four-phonon rates are sampled at random, so the lifetime and share of a mode that is scattered mostly that way can be far off.", "Tunnelling between branches is in the conductivity, and is left out of the shares of the heat and of the medians.", "An element's sites are numbered in the order in which the structure lists them.", "Wavevectors q are in the reciprocal axes of the conventional cell.", "The remaining notes are on the crystal's structure and ground state.", "The gap in r²SCAN is typically 20 to 30% too narrow, by our tests."], "caution": "Some of these results are doubtful; see the notes after them.", "values": {"conductivity_W_per_m_K": 1.8, "conductivity_by_axis_W_per_m_K": {"a": 2.5, "b": 2.4, "c": 0.65}, "isotopically_pure_conductivity_W_per_m_K": 1.9, "conductivity_in_100_nm_grains_W_per_m_K": 1.8, "conductivity_by_axis_within_one_100_nm_grain_W_per_m_K": {"a": 2.4, "b": 2.3, "c": 0.62}, "frequency_below_which_heat_is_carried_in_100_nm_grains_cm-1": {"50%": 277, "90%": 637}, "percent_of_heat_by_the_lowest_three_branches_in_100_nm_grains": 25, "lattice_thermal_diffusivity_mm2_per_s": 0.68, "isochoric_heat_capacity_MJ_per_m3_K": 2.71, "heat_carriers": {"median_free_path_nm": 1.4, "median_speed_km_per_s": 2.6, "median_lifetime_ps": 0.6, "percent_of_heat_capacity_that_carries_half_the_heat": 8.5}, "heat_carriers_along_the_best_direction": {"median_speed_km_per_s": 2.3, "median_lifetime_ps": 0.56, "percent_of_heat_capacity_that_carries_half_the_heat": 5.3}, "heat_carriers_along_the_worst_direction": {"median_speed_km_per_s": 2.0, "median_lifetime_ps": 1.7, "percent_of_heat_capacity_that_carries_half_the_heat": 0.24}, "frequency_below_which_heat_is_carried_cm-1": {"50%": 246, "90%": 625}, "percent_of_heat_by_frequency_cm-1": {"0 to 100": 36, "100 to 200": 6, "200 to 300": 13, "300 to 400": 11, "400 to 500": 9, "500 to 600": 13, "600 to 700": 5, "700 to 800": 0, "800 to 900": 1, "900 to 1000": 2, "over 1000": 4}, "percent_of_heat_by_branch": {"1": 6, "2": 12, "3": 11, "4": 3, "5": 3, "6": 2, "7 to 48": 63}, "modes_that_carry_the_most_heat": [{"branch": 3, "at": "q = (1/11, 0, 0)", "equivalent_wavevectors": 2, "frequency_cm-1": 40, "speed_km_per_s": 5.1, "lifetime_ps": 8.6, "percent_of_heat": 2.5}, {"branch": 3, "at": "q = (0, 1/7, 0)", "equivalent_wavevectors": 2, "frequency_cm-1": 40, "speed_km_per_s": 6.2, "lifetime_ps": 6.3, "percent_of_heat": 2.1}, {"branch": 2, "at": "q = (1/11, 0, 0)", "equivalent_wavevectors": 2, "frequency_cm-1": 28, "speed_km_per_s": 3.8, "lifetime_ps": 12, "percent_of_heat": 2.0}, {"branch": 2, "at": "q = (1/11, 1/7, 0)", "equivalent_wavevectors": 4, "frequency_cm-1": 33, "speed_km_per_s": 3.2, "lifetime_ps": 9.4, "percent_of_heat": 1.8}, {"branch": 3, "at": "q = (1/11, 1/7, 0)", "equivalent_wavevectors": 4, "frequency_cm-1": 58, "speed_km_per_s": 5.1, "lifetime_ps": 3.5, "percent_of_heat": 1.7}, {"branch": 2, "at": "q = (0, 1/7, 0)", "equivalent_wavevectors": 2, "frequency_cm-1": 25, "speed_km_per_s": 4.0, "lifetime_ps": 12, "percent_of_heat": 1.6}, {"branch": 2, "at": "q = (0, 1/7, 1/3)", "equivalent_wavevectors": 4, "frequency_cm-1": 38, "speed_km_per_s": 3.1, "lifetime_ps": 6.0, "percent_of_heat": 1.4}, {"branch": 3, "at": "q = (0, 0, 1/3)", "equivalent_wavevectors": 2, "frequency_cm-1": 41, "speed_km_per_s": 3.6, "lifetime_ps": 3.0, "percent_of_heat": 0.6}], "heat_capacity_weighted_anharmonic_linewidth_percent_of_frequency": 5.7, "that_linewidth_without_four_phonon_scattering_percent": 3.1, "cubic_forces_at_classical_thermal_displacements_percent_of_harmonic": 19, "four_phonon_percent_of_heat_carrying_phonons_scattering": 26, "tunnelling_percent_of_conductivity": 27}, "structure": {"cell": {"a": 4.303, "b": 7.906, "c": 12.104, "beta": 90.33}, "sites": [["K", "4a", 0, 0.1511, 0], ["B", "4a", 0.096, 0.1602, 0.6992], ["P", "4a", 0.089, 0.4832, 0.7798], ["O", "4a", 0.2401, 0.3203, 0.7312], ["O", "4a", 0.3383, 0.0315, 0.6915], ["O", "4a", 0.3538, 0.3824, 0.2774], ["O", "4a", 0.4724, 0.0308, 0.3946], ["F", "4a", 0.4706, 0.3261, 0.0907]], "relaxed_in": "r²SCAN", "starting_structure": "a calculated one from the Materials Cloud three-dimensional crystals database, as copied in the data set Massive Atomic Diversity"}, "ground_state": {"method": "r²SCAN", "program": "our DFT code", "energy_above_hull_meV_per_atom": 0, "magnetic_order": "none"}, "notes_on_the_results": {"notes": ["The conductivity would be 35% higher without four-phonon scattering, and unchanged in the relaxation-time approximation.", "Our own correction for the longest sound waves, which phono3py's mesh samples poorly, gives 5% of the conductivity.", "The grains' walls are taken to scatter every phonon. The conductivity in grains includes 0.50 W/(m K) of tunnelling, which was calculated again with the walls' scattering added to the modes' widths. The values by axis within one grain include tunnelling.", "Tunnelling isn't calculated again for the mean values without four-phonon scattering and with one isotope of each element, but is held at 0.50 W/(m K).", "By the fitted force constants, the lowest optical mode at Γ is 58 cm⁻¹, moving the atoms mostly along b, with 53% of its kinetic energy on O (15% on O1 and 14% on O2), 25% on P and 11% on F; and the lowest mode of the waves that double the cell, at q = (0, 0, 1/2), is 35 cm⁻¹, with 43% of its kinetic energy on O (12% on O2 and 11% on O3), 21% on P, 17% on K and 11% on F. Under 40 cm⁻¹ the fit can be off by tens of cm⁻¹, and can hide a weak instability. A mode can be low because its atoms are heavy, so these shares needn't show which atom is held most loosely.", "At 600 K its phonons are strongly damped. Heat then also shifts their frequencies, which is left out, and can change the value by a third or more.", "A separate calculation of its harmonic spectrum, by frozen waves, found no imaginary mode at its own wavevectors.", "The remaining notes are on the crystal's structure and ground state.", "An estimate puts this formula's other structure higher. It rests on a stored DFT result in VASP's r²SCAN, shifted by a fit to the scale of our DFT code's r²SCAN. Only the shift depends on a structure that a learned potential relaxed."]}, "run_times": {"this_property": ["Drawing of randomly displaced supercells: 2 s on 4 vCPUs (Intel Xeon).", "Our DFT code, r²SCAN single point, 132 runs: from 11 s (48 atoms, 3 k-points) to 22 s (80 atoms, 3 k-points) on 4 vCPUs (AMD EPYC), summing to 38 min.", "Our DFT code, r²SCAN single point, 14 runs: from 5 s (80 atoms, 4 k-points) to 12 s (80 atoms, 8 k-points) on 16 vCPUs (AMD EPYC), summing to 1.9 min.", "Our DFT code, r²SCAN DFPT permittivity and Born charges with their ground state (16 atoms, 48 k-points, further k-points of its own for the field's response): 12 s on 16 vCPUs (AMD EPYC).", "phono3py and FourPhonon, phonon Boltzmann transport with three-phonon scattering and randomly sampled four-phonon processes, after a fit of force constants to given forces (16 atoms, 462 three-phonon q-points): 12 min on 16 vCPUs (AMD EPYC).", "Together these used 6.3 vCPU-hours."]}}